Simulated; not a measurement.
{"formula": "CuBeGaSe3", "space_group": "Cm", "property": "point defect", "of": {"defect": "Be vacancy"}, "method": {"name": "r²SCAN supercell at one k-point, searched from several starting structures in PBEsol, corrected for its size, and set against HSE06's band edges", "program": "VASP 6.6.1, with our DFT code for the band edges and the permittivity, and pydefect 0.10.1 for the correction"}, "notes": ["Charges from +2 to −2 were calculated, in a supercell of 54 atoms whose images lie 11.5 Å apart. There, at one mean-value k-point, away from Γ, VASP relaxed 28 defect structures with PBEsol, and then, with r²SCAN, the best at each charge that the defect held. A relaxation stops, often at its first step in the second functional, once it is predicted to gain under 4 meV more in the first or 8 meV in the second, and that gain is counted. One that runs out of steps may have up to 50 meV left. The size correction (after Kumagai and Oba) uses a static permittivity of 9.7 to 10.3 by axis.", "At a charge of 0 or above, the vacancy's holes can bond the anions around it in many ways. So further starting structures brought those anions together, or moved one towards the empty site. The most promising new structures, if any, were also relaxed in r²SCAN, and count where it finds them clearly lower. A still lower one isn't ruled out.", "The remaining notes are on the crystal's structure and ground state.", "r²SCAN puts Cu's and Ag's filled d levels too high, so such a compound's gap is typically 0.6 to 1.1 eV too narrow, and can close."], "caution": "Some of these results are doubtful; see the notes after them.", "structure": {"cell": {"a": 12.736, "b": 3.841, "c": 5.482, "beta": 115.42}, "sites": [["Cu", "2a", 0, 0, 0], ["Be", "2a", 0.3395, 0, 0.3417], ["Ga", "2a", 0.6694, 0, 0.6829], ["Se", "2a", 0.1771, 0, 0.4139], ["Se", "2a", 0.4933, 0, 0.7338], ["Se", "2a", 0.8373, 0, 0.1153]], "relaxed_in": "r²SCAN", "starting_structure": "a calculated one, made by putting other elements into a structure from the Materials Project or the Crystallography Open Database and relaxing it with the learned potential PET-OMat"}, "values": {"host_band_gap_eV": 1.79, "stable_charges": [0, -1, -2], "further_charges_may_be_stable": true, "transition_levels": [{"charges": "0/-1", "above_valence_band_eV": null, "below_conduction_band_eV": null}, {"charges": "-1/-2", "above_valence_band_eV": 0.32, "below_conduction_band_eV": 1.47}], "formation_energy_with_fermi_level_at_valence_band_top_eV": {"0": null, "-1": 1.09, "-2": 1.41}, "formation_energy_with_fermi_level_in_mid_gap_eV": -0.39, "growth_for_these_energies": {"favours_the_defect": "most", "chemical_potentials_from_elements_at_0_K_eV": {"Be": -1.88}, "in_equilibrium_with": ["the phases into which the crystal would decompose, in its place", "elemental Se", "solid BeSe from the Materials Project"]}, "opposite_growth": {"chemical_potentials_from_elements_at_0_K_eV": {"Be": -0.96}, "in_equilibrium_with": ["the phases into which the crystal would decompose, in its place", "elemental Cu", "solid BeSe from the Materials Project", "solid CuGaSe₂ from the Materials Project", "solid GaSe from the Materials Project"], "adds_to_formation_energy_eV": 0.91}, "unpaired_electrons": {"-1": 1, "-2": 0}}, "ground_state": {"method": "r²SCAN", "program": "our DFT code", "energy_above_hull_meV_per_atom": 27, "magnetic_order": "none"}, "notes_on_the_results": {"notes": ["Aligned by the mean electrostatic potential, HSE06's valence-band top lies 0.58 eV below r²SCAN's, and its conduction-band bottom 0.18 eV above r²SCAN's, whose gap is 1.03 eV with the supercell's settings. Unless it is said below, a deep level stays put while those edges move, so its depth changes by that edge's shift.", "The level (0/−1) isn't given: a further hole may well be held like the one before it, but this method can't show how deeply. It isn't known whether the defect can turn positive. At a charge of −1 the hole has a wide orbital made of the band's own states, so that hole's energy is counted from the valence-band top, and moves with it from r²SCAN to HSE06.", "At a charge of −2, its 4 nearest Se (at first 2.20 to 2.28 Å away) move about 0.05 Å inwards. At a charge of −1, with one unpaired electron and 64% of the atoms' spin on five Cu and three Se, its 4 nearest Se (at first 2.20 to 2.28 Å away) move by up to 0.1 Å outwards and 0.1 Å inwards.", "These energies put the crystal 27 meV per atom above its competing phases of other formulas, which is within the functional's error, so it is taken as level with them, which narrows the chemical potentials' range or fixes them.", "The following capture's numbers are only for information, and aren't settled, since a carrier has a wide orbital, which so small a cell confines. At a charge of −1 the defect can capture an electron from the conduction-band bottom, which frees 1.47 eV. The atoms then move, by 0.9 amu^½ Å in mass-weighted distance, and give 0.09 eV to phonons, so the emission peaks at 1.38 eV. Of that relaxation, 0.05 eV is the correction for the cell's size, mostly for the ions' polarisation beyond it. The motion and its forces are only those within the cell. They relax too little within the cell for the phonons' energy to be told from noise, but by a classical estimate the band is 0.16 eV wide at half its height at 300 K. As it came, that energy is 30 meV, for a Huang–Rhys factor of 3.0, which is only for information. The two states' parabolas cross 5.3 eV up, which is the classical barrier to capture without light. Any error in HSE06's gap passes into these energies.", "These further numbers aren't settled. By r²SCAN's own states, at 0, −1 and −2, (0/−1) lies 0.13 eV inside the valence band. A carrier in a wide orbital is counted from its band edge there, and moves with it from r²SCAN to HSE06. The energy of a hole in a wide orbital depends on the cell. At its one k-point, the perfect crystal's highest filled level lies 0.23 eV below the valence-band top. At a charge of −1 the search for a trapped hole found one that is bound by 0.65 eV, but only 24% of it lies on its leading atom. The distortion that traps the hole costs 0.13 eV, so that its light would peak at 1.01 eV.", "These numbers aren't settled, and are only for information. With the Fermi level at the valence-band top, the formation energy came out at 0.97 eV or less at a charge of 0. A bound isn't a run's energy, but that of the next charge with a weakly bound carrier added.", "With the Fermi level less than 1.09 eV below the conduction-band bottom its energy is below zero, so it would form until it had pushed the Fermi level back."], "on_the_method": {"known_error": "This sort of defect wasn't checked systematically, but donors' levels deeper than 0.1 eV were 0.4 eV from measured ones on average, and anion vacancies' 0.6 eV; formation energies were 0.5 eV off for Schottky and Frenkel pairs, nearly all in halides, and a like calculation of neutral oxygen vacancies was 0.8 eV off."}}, "run_times": {"this_property": ["Our DFT code, r²SCAN single point (6 atoms, 72 k-points): 5 s on 4 vCPUs (AMD EPYC 9R45).", "Our DFT code, HSE06 single point with band energies (6 atoms, 135 k-points, bands at 4 k-points): 91 s on 16 vCPUs (AMD EPYC).", "Our DFT code, r²SCAN single point with band energies (6 atoms, 144 k-points, bands at 4 k-points): 9 s on 4 vCPUs (AMD EPYC).", "Our DFT code, r²SCAN DFPT Γ-point phonons, permittivity and Born charges with their ground state (6 atoms, 192 k-points, 1,296-point k-mesh for the density and further k-points of its own for the field's response): 2.0 min on 16 vCPUs (AMD EPYC).", "pydefect, finite-size charge corrections, 27 runs: 1 to 3 s each on 4 vCPUs, summing to 62 s.", "Its runs, timed or not, include those on the perfect crystal, and any on an element, but not those behind its hull of competing phases."]}}